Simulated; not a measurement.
{"formula": "Cs2AcPuO6", "space_group": "Fm-3m", "property": "magnetic ground state among collinear orders", "method": {"name": "r²SCAN", "program": "dft", "known_error": "On compounds of Ce, Yb and the actinides in our tests, it told rightly whether a magnet has a net moment or is an antiferromagnet in 29 of 41, and gave moments to 30 of 43 that have no magnetic order."}, "notes": ["The moments are spins alone, and a site's is that within a sphere whose radius is about 0.4 of its atom's shortest bond.", "The values with spin–orbit coupling rest on a further run, with no atom moved and the spins started along c. All the others leave it out. A small change in an actinide's spin doesn't show that the coupling matters little.", "A partly filled 5f shell has several states in r²SCAN, and a calculation can end in one that is up to 0.1 eV per atom above the lowest, with another gap and another ranking of the magnetic orders.", "The moments on plutonium are the spins alone, without the orbital moment, which opposes the spin and is usually as large or larger. The real moments on plutonium, and their order, may be quite different, or they may vanish.", "r²SCAN puts the filled 5f levels of plutonium too high and the empty ones too low, so the real gap may be much wider than r²SCAN's, as it was by 1.5 to 2 eV in our tests of three dioxides.", "With spin–orbit coupling a gap in r²SCAN is usually too narrow, so it needn't be nearer the real one than the gap without."], "caution": "Some of these results are doubtful; see the notes after them.", "structure": {"cell": {"a": 9.061}, "sites": [["Cs", "8c", 0.25, 0.25, 0.25], ["Ac", "4a", 0, 0, 0], ["Pu", "4b", 0.5, 0.5, 0.5], ["O", "24e", 0.2773, 0, 0]], "relaxed_in": "r²SCAN", "starting_structure": "a calculated one from the Alexandria database"}, "values": {"magnetic_order": "antiferromagnetic", "kind_of_order_is_decided_in_this_method": true, "net_moment_μB_per_formula_unit": 0.0, "site_moments_μB": {"Pu": [1.21, -1.21], "O": [0.07, -0.07]}, "with_spin_orbit": {"sizes_of_spin_moments_μB": {"Pu": 1.11}}, "without_it_on_the_same_k_points": {"sizes_of_spin_moments_μB": {"Pu": 1.21}}, "list_of_orders": [{"order": "the ground state's order (spins opposed in half of the Pu–Pu pairs at 6.41 Å)", "energy_meV_per_magnetic_atom": -3.0}, {"order": "parallel spins", "energy_meV_per_magnetic_atom": 0}, {"order": "spins opposed in 2/3 of the Pu–Pu pairs at 6.41 Å", "energy_meV_per_magnetic_atom": 0.1}, {"order": "no moments", "energy_meV_per_magnetic_atom": 708}]}, "ground_state": {"method": "r²SCAN", "program": "dft", "energy_above_hull_meV_per_atom": 0}, "notes_on_the_results": {"notes": ["By their coarse meshes of k-points, the list's energies can be several meV off.", "Spins are opposed in half of the Pu–Pu pairs at 6.41 Å and in all at 9.06 Å. The spins form alternating (111) layers, 5.2 Å apart. With its spins parallel, the net moment is 1.00 μB per formula unit, which counts the spin outside the spheres too.", "This is the lowest state found from four collinear starts. The list's distances and energies, per Pu, are from rougher runs with fewer k-points, on the structure relaxed from parallel spins. With the full k-points, and relaxed only where that promised a gain, this state lies 3.0 meV per Pu below parallel spins. Relaxing this order promised next to no gain, so its structure is the one to which the parallel start relaxed. In the list, the state at +708 is a metal."]}}